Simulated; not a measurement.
{"formula": "CsFeO2", "space_group": "Fd-3m", "property": "altermagnetism and spin splitting", "method": {"name": "r²SCAN+U (U = 2.5 eV on Fe)", "program": "dft", "known_error": "Its classing of a given order agreed with a second analysis for all 137 antiferromagnets in our tests, so it is as sure as the calculated order and structure."}, "notes": ["The remaining notes are on the crystal's structure and ground state.", "A real form can lie above another if it is made at high pressure or temperature. DFT can also misrank two forms, as r²SCAN puts rutile above anatase, and hcp Co above bcc.", "In our tests on oxides, the gap in r²SCAN with a U missed measured ones by 0.5 eV on average, and was about as often too wide as too narrow.", "r²SCAN+U can choose the wrong magnetic order, or give one to a crystal that really has none."], "structure": {"origin_choice": 2, "cell": {"a": 8.538}, "sites": [["Cs", "8a", 0.125, 0.125, 0.125], ["Fe", "8b", 0.375, 0.375, 0.375], ["O", "16d", 0.5, 0.5, 0.5]], "relaxed_in": "r²SCAN+U (U = 2.5 eV on Fe)", "starting_structure": "a calculated one from the Materials Project"}, "values": {"is_altermagnet": false, "largest_spin_moment_within_a_sphere_μB": 3.64}, "measured": ["Measured on CsFeO2 (Pbca): ordered moment 3.9 μB (for Fe, neutron powder diffraction)."], "ground_state": {"method": "r²SCAN+U", "program": "dft", "energy_above_hull_meV_per_atom": 23, "magnetic_order": "antiferromagnetic"}, "notes_on_the_results": {"notes": ["In the calculated order, spins are opposed in all of the Fe–Fe pairs at 3.70 Å. The real crystal's pattern can be another.", "It isn't an altermagnet, since an inversion takes one spin's atoms to the other's, which makes the two spins' bands the same at every k-point. None of the orders that were searched is one.", "The remaining notes are on the crystal's structure and ground state.", "The crystal lies 23 meV per atom above another structure of this formula, one from the Materials Project in space group Pbca."]}}